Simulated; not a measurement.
{"formula": "LaAcAs2", "space_group": "R-3m", "property": "effective masses", "method": {"name": "r²SCAN+rVV10 without spin–orbit coupling or phonons, as the bare bands' conductivity masses, averaged over each edge's carriers at 300 K", "program": "The DFT code and BoltzTraP2 26.3.1", "known_error": "In our tests against HSE06 with spin–orbit coupling, r²SCAN's mean masses were 8% off for the electrons of 12 semiconductors and 13% off for the holes of nine, which were mostly too light."}, "notes": ["A carrier's mass is the harmonic mean over directions.", "The distance to the next band is the least at one k-point, among the states within 0.1 eV of the edge.", "Spin–orbit coupling on its heavy atoms can change the masses markedly.", "Coordinates of k are in the reciprocal axes of the conventional cell.", "The remaining notes are on the crystal's structure and ground state.", "With spin–orbit coupling a gap in r²SCAN+rVV10 is usually too narrow, so it needn't be nearer the real one than the gap without."], "caution": "The crystal's structure or ground state is in some doubt; see the notes after the results.", "values": {"electron_mass_mₑ": 0.17, "electron_masses_by_direction_mₑ": {"in the ab plane": 0.17, "along c": 0.16}, "electron_density_of_states_mass_mₑ": 0.51, "effective_density_of_conduction_states_at_300_K_per_cm3": 9.2e+18, "conduction_bottom_at": "zone-boundary point k = (0, 0.5, 1)", "distance_to_the_next_conduction_band_eV": 2.42, "hole_mass_mₑ": 0.36, "hole_masses_by_direction_mₑ": {"in the ab plane": 0.35, "along c": 0.37}, "hole_density_of_states_mass_mₑ": 0.89, "effective_density_of_valence_states_at_300_K_per_cm3": 2.1e+19, "valence_top_at": "Γ", "distance_to_the_next_valence_band_eV": 0.0}, "structure": {"cell": {"a": 4.452, "c": 21.817}, "sites": [["La", "3a", 0, 0, 0], ["Ac", "3b", 0, 0, 0.5], ["As", "6c", 0, 0, 0.2532]], "relaxed_in": "r²SCAN+rVV10", "starting_structure": "a calculated one from the Alexandria database"}, "ground_state": {"method": "r²SCAN+rVV10", "program": "dft", "energy_above_hull_meV_per_atom": 7, "magnetic_order": "none"}, "notes_on_the_results": {"notes": ["Three bands meet at the valence top, to within 5 meV.", "The remaining notes are on the crystal's structure and ground state.", "In r²SCAN+rVV10, a gap as narrow as this crystal's is often half the real one, or less."]}, "run_times": {"this_property": ["r²SCAN+rVV10 single point with band energies, 4 runs (4 atoms, 196 k-points): from 6 s (bands at 58 k-points) to 14 s (bands at 256 k-points) on 4 vCPUs (AMD EPYC), summing to 40 s.", "r²SCAN+rVV10 single point with band energies, 2 runs (4 atoms, 196 k-points, bands at 320 k-points): 11 s each on 16 vCPUs (Intel Xeon).", "BoltzTraP2, band interpolation and Boltzmann transport (4 atoms, 4 bands, 731 irreducible k-points): 43 s on 4 vCPUs (AMD EPYC).", "Together these used 11 vCPU-minutes."]}}